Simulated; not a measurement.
{"formula": "BaBi2Ga2O7", "space_group": "C2", "property": "piezoelectric response", "method": {"name": "r²SCAN, from the Berry phases and stresses of strained cells, the Born charges and the vibrations at Γ, at 0 K", "program": "dft", "known_error": "In our tests of r²SCAN on three crystals like wurtzite, d₃₃ was 2 to 20% from the measured one, and a soft crystal's coefficients, or those whose electrons' and atoms' parts largely cancel, can be much further off."}, "notes": ["The coefficients are the independent ones of one domain, in Voigt's notation, with x along a and y in the plane of a and b. e is for a held strain, and d for a free crystal. Both change sign in the inverted crystal.", "The values leave out spin–orbit coupling.", "The remaining notes are on the crystal's structure and ground state.", "With spin–orbit coupling a gap in r²SCAN is usually too narrow, so it needn't be nearer the real one than the gap without."], "structure": {"cell": {"a": 9.858, "b": 5.453, "c": 8.574, "beta": 111.51}, "sites": [["Ba", "2a", 0, 0, 0], ["Bi", "4c", 0.2115, 0.9691, 0.6447], ["Ga", "4c", 0.0586, 0.5046, 0.719], ["O", "2b", 0, 0.6159, 0.5], ["O", "4c", 0.0827, 0.1714, 0.7436], ["O", "4c", 0.0816, 0.5966, 0.198], ["O", "4c", 0.2275, 0.6848, 0.8127]], "relaxed_in": "r²SCAN", "starting_structure": "a calculated one from the Alexandria database"}, "values": {"largest_longitudinal_e_C_per_m2": 0.44, "largest_longitudinal_d_pC_per_N": 7.9, "largest_shear_d_pC_per_N": 14.1, "size_of_hydrostatic_d_pC_per_N": 9.4, "largest_longitudinal_g_mV_m_per_N": 87.9, "largest_thickness_coupling_k2_percent": 2.8, "largest_shear_thickness_coupling_k2_percent": 4.3, "largest_clamped_film_e31f_C_per_m2": 0.58, "largest_harvesting_figure_GPa": 3.6, "e_C_per_m2": {"e14": 0.16, "e16": 0.25, "e21": 0.29, "e22": -0.05, "e23": 0.55, "e25": 0.08, "e34": 0.16, "e36": 0.09}, "d_pC_per_N": {"d14": 8.0, "d16": 9.0, "d21": 1.8, "d22": -3.5, "d23": 11.0, "d25": 0.8, "d34": 8.0, "d36": 3.1}, "elastic_constants_GPa": {"C11": 105, "C12": 49.7, "C13": 23.9, "C22": 75.8, "C23": 11.1, "C33": 49.0, "C44": 20.1, "C55": 19.9, "C66": 27.7, "C15": 9.1, "C25": 1.2, "C35": 5.1, "C46": 0.2}}, "ground_state": {"method": "r²SCAN", "program": "dft", "energy_above_hull_meV_per_atom": 41, "magnetic_order": "none"}, "notes_on_the_results": {"notes": ["The longitudinal e is largest in size along (x, y, z) = (0.56, 0.56, 0.61), at +0.44 C/m². Of that, −0.11 comes from the electrons with the atoms held, and +0.55 from the atoms' shifts.", "A plate's most nearly longitudinal thickness vibration has a coupling k² of up to 2.8%, with the plate's normal along (x, y, z) = (0.18, 0.52, 0.83). Along it, the static permittivity with the cell held is 9.3, and the stiffness against stretching is 56 GPa. A shear thickness vibration's k² is up to 4.3%, with the normal along (x, y, z) = (0.67, 0.00, 0.74). Its motion is along (x, y, z) = (0.00, 1.00, 0.00), with an e of 0.33 C/m² in size and a stiffness at zero field of 23.7 GPa. The static permittivity along that normal is 11.4.", "In a film that its substrate holds in the plane, the transverse coefficient e₃₁,f, which is the charge on its faces for a stretch in the plane, is up to 0.58 C/m² in size, with the film's normal along b. With that normal, e₃₁,f is +0.58 C/m² for a stretch along (x, y, z) = (0.31, 0.00, 0.95), against +0.29 for one across that. Of the +0.58, −0.17 comes from the electrons with the atoms held, and +0.75 from the atoms' shifts. The harvesting figure e₃₁,f²/ε is up to 3.6 GPa, with the normal along b, where the film's relative permittivity is 10.6.", "In size, the largest longitudinal d is 7.9 pC/N, along (x, y, z) = (0.39, 0.54, 0.75). The largest voltage coefficient g of a plate with electrodes on its faces, which is d over the free crystal's permittivity, both along its normal, is 87.9 mV m/N, along (x, y, z) = (0.17, 0.51, 0.84). The largest shear coefficient of any cut is 14.1 pC/N in size, with the field along (x, y, z) = (0.74, 0.00, 0.67), and the shear in a plane that contains the field. The hydrostatic coefficient, which is the polarisation that an equal pressure on all sides gives, is 9.4 pC/N in size. For a field along the polar axis, in whichever sense gives the larger result, the least of the three principal strain coefficients is −3.5 pC/N.", "The remaining notes are on the crystal's structure and ground state.", "Without spin–orbit coupling, a wide gap in r²SCAN of an oxide of Bi is typically within about 10% of the measured edge of absorption."]}, "run_times": {"this_property": ["r²SCAN DFPT Γ-point phonons, permittivity and Born charges with their ground state (12 atoms, 48 k-points, further k-points of its own for the field's response): 25 s on 16 vCPUs (AMD EPYC).", "r²SCAN single point with Berry-phase polarisation, 9 runs (12 atoms, 75 k-points): 12 to 48 s each on 4 vCPUs (Intel Xeon), summing to 3.3 min.", "Together these used 20 vCPU-minutes."]}}